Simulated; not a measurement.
{"formula": "Rb2AgBiF6", "space_group": "P2_1/c", "property": "orbital make-up of the electronic states", "method": {"name": "r²SCAN, with Löwdin's projections of the states", "program": "our DFT code", "known_error": "In our tests on 61 crystals, our DFT code and VASP agreed within 0.05 eV on a centre and 1 point on a share nine times in ten, but another choice of orbitals often changes a share by 10 to 60% of itself, and typically moves a centre by 0.1 eV, or by 0.3 for an early metal's d and 0.7 for a metal's p."}, "notes": ["Our DFT code projects the states on free atoms' orbitals, made orthogonal by Löwdin's method, and our own script averages over energy, so counts and shares are approximate.", "A shell's centre is the mean energy of the middle 80% of its filled states, over all its element's atoms, and its marks are the means around their 10% and 90% points. Its count includes its share of the bonds, so a formally empty shell has one too.", "What a shell has below the lowest energy that is counted, as in the 2s bands of N, O and F, is left out, so its count can be short.", "Energies are from the valence-band top, and states are counted down to −12 eV, or −17 for Rb 4p and Bi 6s. A shell may have gaps between its marks, so its centre is a mean and needn't be a level. Weight in a distant band can pull a mark far out, and the centre too.", "The shares of the highest filled and the lowest empty state are means over any states that are degenerate with them. Those within 0.3 eV can differ, since a flatter band nearby can outweigh that state.", "These states are calculated without spin–orbit coupling, which would split Bi 6p and Rb 4p.", "The remaining notes are on the crystal's structure and ground state.", "r²SCAN puts Cu's and Ag's filled d levels too high, so such a compound's gap is typically 1 to 2 eV too narrow, and can close.", "With spin–orbit coupling a gap in r²SCAN is usually too narrow, so it needn't be nearer the real one than the gap without."], "caution": "Some of these results are doubtful; see the notes after them.", "structure": {"cell": {"a": 6.435, "b": 6.572, "c": 11.108, "beta": 124.84}, "sites": [["Rb", "4e", 0.2376, 0.0422, 0.7489], ["Ag", "2a", 0, 0, 0], ["Bi", "2d", 0.5, 0, 0.5], ["F", "4e", 0.1809, 0.1995, 0.4619], ["F", "4e", 0.258, 0.7223, 0.4558], ["F", "4e", 0.3376, 0.0275, 0.2587]], "relaxed_in": "r²SCAN", "starting_structure": "a calculated one from the Open Quantum Materials Database"}, "values": {"filled_shells": {"Rb 4p": {"electrons_per_atom": 6.0, "centre_eV": -9.88, "lower_mark_eV": -10.0, "upper_mark_eV": -9.8}, "Ag 4d": {"electrons_per_atom": 9.9, "centre_eV": -1.18, "lower_mark_eV": -2.8, "upper_mark_eV": -0.5}, "Bi 6s": {"electrons_per_atom": 1.8, "centre_eV": -8.61, "lower_mark_eV": -10.4, "upper_mark_eV": -1.6}, "Bi 6p": {"electrons_per_atom": 1.0, "centre_eV": -5.41, "lower_mark_eV": -5.8, "upper_mark_eV": -3.7}, "F 2p": {"electrons_per_atom": 5.7, "centre_eV": -4.01, "lower_mark_eV": -5.4, "upper_mark_eV": -3.0}}, "shares_within_0.3_eV_of_the_valence_band_top_percent": {"Ag 4d": 59, "F 2p": 32, "Bi 6s": 7, "Bi 6p": 1, "the rest": 1}, "shares_within_0.3_eV_of_the_conduction_band_bottom_percent": {"Bi 6p": 33, "F 2p": 8, "Bi 6s": 1, "the rest": 58}, "shares_of_the_highest_filled_state_percent": {"Ag 4d": 56, "F 2p": 35, "Bi 6s": 8, "the rest": 1}, "shares_of_the_lowest_empty_state_percent": {"Bi 6p": 34, "F 2p": 7, "the rest": 60}}, "ground_state": {"method": "r²SCAN", "program": "our DFT code", "energy_above_hull_meV_per_atom": 37, "magnetic_order": "none"}, "notes_on_the_results": {"notes": ["The highest energy at which Rb 4p holds most of the states is −9.74 eV, and the next band begins 4.00 eV above that.", "The rest of the states lies in shells that aren't named, such as most elements' outer s, or in no orbital, as between the atoms. At the conduction-band bottom it is so large that the named shells are a poor description. Most metals' empty p shells aren't projected on, so their neighbours' counts and shares take in part of that weight."]}, "run_times": {"this_property": ["Our DFT code, r²SCAN single point with density of states (20 atoms, 48 k-points, 486-point k-mesh for the density of states): 96 s on 16 vCPUs (Intel Xeon)."]}}